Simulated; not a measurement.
{"formula": "SrMgGe", "space_group": "Pnma", "property": "Seebeck coefficient against doping and temperature", "of": {"carriers": "holes"}, "method": {"name": "Boltzmann equation at a constant relaxation time, on r²SCAN's bands with spin–orbit coupling", "program": "The DFT code and BoltzTraP2 26.3.1", "known_error": "In our tests on 18 doped crystals with gaps under 1 eV in r²SCAN, it missed 76 measured coefficients by 24 μV/K in the median, and nine in ten by under 100. Our checks add no k-points between the lines that a note describes, so a value can occasionally be off by several times what they show, above all where many bands cross near an edge, as in a supercell."}, "notes": ["The undoped values hang on the gap, and the coefficient above all on the assumption that electrons and holes have the same relaxation time. At 300 K they hold only for a perfect crystal, since a real one's defects can outnumber so few carriers.", "Each mass is that of one parabolic band with as many holes and the same conductivity or Seebeck coefficient. Those are of the holes alone, and count the undoped crystal's own among them.", "The values without an axis are for grains of all orientations side by side.", "While one sign of carrier conducts, the coefficient depends on how the relaxation time changes with energy, and not on its length. The second set of values has scattering in proportion to the density of states, which in doped crystals missed measurements by more, nearly always falling short, and sometimes had the wrong sign.", "Doping only moves the Fermi level in the static crystal's bands, which is crude at 10²¹ per cm³. Phonon drag and polarons are left out, and whether the crystal can be so doped or so heated isn't calculated.", "The remaining notes are on the crystal's structure and ground state.", "A real form can lie above another if it is made at high pressure or temperature. DFT can also misrank two forms, as r²SCAN puts rutile above anatase, and hcp Co above bcc."], "caution": "Some of these results are doubtful; see the notes after them.", "values": {"net_doping_per_cm3": [1e+18, 1e+19, 1e+20, 1e+21], "seebeck_coefficient_microvolt_per_K": {"300 K": [423, 243, 100, 37], "600 K": [-30, 258, 179, 70], "900 K": [-49, 27, 211, 97]}, "seebeck_coefficient_with_scattering_by_density_of_states_microvolt_per_K": {"300 K": [334, 166, 49, 11], "600 K": [-48, 172, 102, 20], "900 K": [-10, 32, 126, 32]}, "seebeck_coefficient_by_axis_microvolt_per_K": {"a": {"300 K": [408, 222, 86, 36], "600 K": [133, 283, 160, 62], "900 K": [29, 96, 201, 83]}, "b": {"300 K": [427, 260, 111, 37], "600 K": [-169, 201, 188, 74], "900 K": [-128, -56, 207, 108]}, "c": {"300 K": [439, 252, 104, 37], "600 K": [104, 304, 186, 70], "900 K": [null, 103, 226, 95]}}, "conductivity_over_relaxation_time_1e18_per_ohm_m_s": {"300 K": [0.054, 0.52, 4.7, 36], "600 K": [0.33, 0.56, 4.4, 35], "900 K": [1.7, 1.7, 4.3, 33]}, "conductivity_over_relaxation_time_by_axis_1e18_per_ohm_m_s": {"a": {"300 K": [0.066, 0.62, 4.5, 28], "600 K": [0.24, 0.53, 4.0, 26], "900 K": [1.2, 1.3, 3.6, 24]}, "b": {"300 K": [0.049, 0.48, 5.1, 42], "600 K": [0.52, 0.64, 4.9, 41], "900 K": [2.5, 2.4, 5.0, 40]}, "c": {"300 K": [0.048, 0.47, 4.6, 39], "600 K": [0.24, 0.51, 4.4, 37], "900 K": [1.3, 1.4, 4.3, 35]}}, "undoped_seebeck_coefficient_microvolt_per_K": {"300 K": -193, "600 K": -94, "900 K": -57}, "undoped_seebeck_coefficient_with_scattering_by_density_of_states_microvolt_per_K": {"300 K": -248, "600 K": -90, "900 K": -15}, "undoped_seebeck_coefficient_by_axis_microvolt_per_K": {"a": {"300 K": 240, "600 K": 77, "900 K": 21}, "b": {"300 K": -425, "600 K": -219, "900 K": -136}, "c": {"300 K": 93, "600 K": null, "900 K": null}}, "undoped_conductivity_over_relaxation_time_1e18_per_ohm_m_s": {"300 K": 0.0081, "600 K": 0.34, "900 K": 1.7}, "undoped_conductivity_over_relaxation_time_by_axis_1e18_per_ohm_m_s": {"a": {"300 K": 0.005, "600 K": 0.23, "900 K": 1.2}, "b": {"300 K": 0.015, "600 K": 0.56, "900 K": 2.5}, "c": {"300 K": 0.0044, "600 K": 0.23, "900 K": 1.3}}, "undoped_carriers_of_each_sign_per_cm3": {"300 K": 5.2e+16, "600 K": 3e+18, "900 K": 1.9e+19}, "fermi_level_below_the_valence_band_top_eV": {"300 K": [-0.06, 0.01, 0.12, 0.37], "600 K": [-0.12, -0.06, 0.09, 0.36], "900 K": [-0.11, -0.09, 0.04, 0.33]}, "conductivity_mass_in_electron_masses": {"300 K": [0.52, 0.54, 0.6, 0.78], "600 K": [0.6, 0.6, 0.64, 0.81], "900 K": [0.67, 0.67, 0.69, 0.86]}, "seebeck_mass_in_electron_masses": {"300 K": [0.61, 0.64, 0.78, 1.2], "600 K": [0.77, 0.78, 0.87, 1.2], "900 K": [0.91, 0.91, 0.96, 1.2]}, "highest_power_factor_over_relaxation_time_1e10_W_per_m_K2_s": {"300 K": 5.4, "600 K": 18, "900 K": 33}, "doping_at_that_power_factor_per_cm3": {"300 K": 7e+20, "600 K": 6e+20, "900 K": 6e+20}, "seebeck_coefficient_at_that_power_factor_microvolt_per_K": {"300 K": 46, "600 K": 91, "900 K": 123}, "with_a_coefficient_of_at_least_100_microvolt_per_K": {"highest_power_factor_over_relaxation_time_1e10_W_per_m_K2_s": {"300 K": 4.8, "600 K": 18}, "doping_at_that_power_factor_per_cm3": {"300 K": 1e+20, "600 K": 4e+20}, "seebeck_coefficient_at_that_power_factor_microvolt_per_K": {"300 K": 100, "600 K": 101}}, "gap_of_these_bands_eV": 0.27}, "structure": {"cell": {"a": 7.842, "b": 4.605, "c": 8.567}, "sites": [["Sr", "4c", 0.0151, 0.25, 0.1834], ["Mg", "4c", 0.1413, 0.25, 0.5629], ["Ge", "4c", 0.2803, 0.25, 0.8914]], "relaxed_in": "r²SCAN", "starting_structure": "a calculated one from the Materials Project"}, "ground_state": {"method": "r²SCAN", "program": "dft", "energy_above_hull_meV_per_atom": 11, "magnetic_order": "none"}, "notes_on_the_results": {"notes": ["The undoped crystal's own electrons and holes change the coefficient by 10 μV/K or more up to 10¹⁹ per cm³ at 600 K and up to 10²⁰ at 900 K, and the second set's often at heavier doping and lower temperature too. Those values, of which some even have their sign reversed, hang on the gap, and on giving electrons and holes the same relaxation time. r²SCAN usually makes a gap too narrow. HSE06 gives these bands a gap of 0.35 eV.", "The bands have a gap of 0.27 eV, against a gap of 0.31 eV without spin–orbit coupling.", "Within 0.3 eV of their top, the valence bands have maxima at Γ (one valley), at Γ (one valley, 0.08 eV lower) and at Γ (one valley, 0.26 eV lower).", "The sums count the calculated bands' states within 1.2 eV of the band edges, with BoltzTraP2's limit on the Fermi function's argument (fd._FD_XMAX) set to 60. For the second set, our script finds the mean squared velocity at each energy in bins of 0.005 meV, on up to eight randomly shifted k-meshes.", "BoltzTraP2 interpolated the bands from 574 k-points that symmetry leaves distinct, and misses further points near the edges by about 1 meV. The crystal's lattice planes lie up to 8.6 Å apart, so each k-point near a band edge was put on a line of 16 across the zone, at right angles to those planes. As a check, the sums were repeated with lines of half as many, and with a Fourier series that is smoother from one line to the next, and on a coarser mesh of the interpolated bands, each time with other random shifts. That changes the given tables of Seebeck coefficients and conductivities by 5% or less, with a coefficient's size taken as at least 86 μV/K and at most 500. Any that it changes by over 5%, or doesn't give, is null, as is an axis's coefficient wherever its conductivity is. So is any mass or power factor that rests on one, or itself changes by over 10%, or whose best doping isn't settled.", "The highest power factor is sought among the dopings of 10¹⁷ to 10²¹ per cm³ that give the coefficient the carriers' own sign, and leave the Fermi level within 0.5 eV of the gap. At 300 and 600 K its coefficient is under 100 μV/K in size, so the carriers' own conduction of heat would leave a poor thermoelectric.", "The remaining notes are on the crystal's structure and ground state.", "The crystal lies 11 meV per atom above another structure of this formula, one built by analogy with a form of BaMgGe, in space group P4/nmm.", "In r²SCAN, a gap as narrow as this crystal's is often half the real one, or less."]}, "run_times": {"this_property": ["r²SCAN+SOC single point with band energies, 6 runs (12 atoms, 60 k-points): from 15 s (bands at 7 k-points) to 1.7 min (bands at 180 k-points) on 16 vCPUs, summing to 5.4 min.", "BoltzTraP2, band interpolation and Boltzmann transport, 4 runs (12 atoms, 10 bands): from 25 s to 43 s (both of those: 574 irreducible k-points) on 4 vCPUs (AMD EPYC), summing to 2.4 min.", "BoltzTraP2, band interpolation and search for valleys (12 atoms, 10 bands, 220 irreducible k-points): 7 s on 4 vCPUs (AMD EPYC).", "Together these used 96 vCPU-minutes."]}}